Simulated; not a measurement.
{"formula": "ScAu3", "space_group": "I4/mmm", "property": "plasma frequency and Fermi velocity", "method": {"name": "r²SCAN", "program": "The DFT code and BoltzTraP2 26.3.1", "known_error": "In our tests on 28 metals, its plasma frequencies missed the measured ones by 13% in the median and were mostly too high, most of all in the magnets Fe and FeSn, at 1.7 and 2.6 times the measured."}, "notes": ["BoltzTraP2 interpolated the bands from 278 irreducible k-points. The sums over the Fermi surface are at 300 K, without spin–orbit coupling. The plasma frequency is Drude's, unscreened. All electrons are taken to have one mean free path λ, which isn't calculated. Correlations that make electrons heavier are left out."], "structure": {"cell": {"a": 4.227, "c": 8.042}, "sites": [["Sc", "2a", 0, 0, 0], ["Au", "2b", 0, 0, 0.5], ["Au", "4d", 0, 0.5, 0.25]], "relaxed_in": "r²SCAN", "starting_structure": "a calculated one from the Alexandria database"}, "values": {"plasma_frequency_eV": 5.18, "rms_fermi_velocity_1e5_m_per_s": 6.74, "resistivity_times_mean_free_path_1e-16_ohm_m2": 13.2, "lowest_plasma_frequency_eV": 4.56, "highest_plasma_frequency_eV": 5.46, "resistivity_times_mean_free_path_along_best_axis_1e-16_ohm_m2": 12.1, "resistivity_times_mean_free_path_along_worst_axis_1e-16_ohm_m2": 16.3}, "ground_state": {"method": "r²SCAN", "program": "dft", "energy_above_hull_meV_per_atom": 50, "magnetic_order": "none"}, "notes_on_the_results": {"notes": ["The plasma frequency is 5.46 eV in the ab plane and 4.56 along c, with a root mean square of 5.18. On their own k-mesh, these sums have 0.41 states per eV and atom at the Fermi level.", "The resistivity times λ is 12.1 × 10⁻¹⁶ Ω m² in the ab plane and 16.3 along c, with a harmonic mean of 13.2.", "The remaining notes are on the crystal's structure and ground state.", "Another structure of this formula, one built by analogy with a form of LuAu₃, in space group Pmmn, lies 40 meV per atom below the crystal."]}, "run_times": {"this_property": ["r²SCAN single point with band energies, 3 runs (4 atoms, 600 k-points): from 15 s (bands at 100 k-points) to 23 s (bands at 278 k-points) on 4 vCPUs (Intel Xeon), summing to 58 s.", "BoltzTraP2, band interpolation and Boltzmann transport, 2 runs (4 atoms, 4 bands): 10 s (278 irreducible k-points) and 11 s (100 irreducible k-points) on 4 vCPUs (AMD EPYC).", "Together these used 5.3 vCPU-minutes."]}}